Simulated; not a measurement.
{"series": "on bare Si(100), with buckled dimers (p(2×2)): SiHL₃ dissociates at its bond to L", "what_changes": "the ligand L", "about": "These values are gathered from the members' own records, and the series may have further members that aren't given here. A pair of members is compared in the methods that have both. The methods disagree on it if two put it in opposite orders, each by more than any stated margin, and it's otherwise too close to tell if one is within that margin. Signs are counted likewise. A percentage is null where the mean size is within the margin. Agreement between methods doesn't show that they're right.", "quantities": [{"quantity": "the barrier from the lowest earlier minimum on the surface to the saddle, in eV", "methods_and_checks": ["Plane-wave PAW DFT on slabs in VASP 6.6.1, with no zero-point terms. A learned potential proposed the structures, r²SCAN+rVV10 converged them, and any other method is a single point on those. This sort of step missed our check against measurements. Against 2 measured activation energies of water's and methanol's sticking on Si(001), with zero-point terms added, r²SCAN+rVV10 was off by 0.45 eV on average (123% of their mean size), and too low in each. On the same structures the error was 0.27 eV (74%) in HSE06-D3(BJ), 0.33 eV (92%) in rev-vdW-DF2, 0.15 eV (40%) in RPBE. An apparent activation energy of sticking is only a rough measure of the saddle's energy from the gas. No precursor was checked. These checks, and any counts of repeated searches, are from calculations in our DFT code, another code. On our DFT code's structures for 81 cases, VASP's barriers and energies differed from that code's by a mean 0.016 eV in r²SCAN+rVV10 (1.4% of their mean size), by 0.009 eV or less in HSE06-D3(BJ) and RPBE (under 1%), and by 0.031 eV in rev-vdW-DF2 (3%). In the 38 quickest of 64 cases that were repeated whole, r²SCAN+rVV10's values differed by a median 0.013 eV (1%). But three of those searches ended with another path or site, and had values up to fourfold, or 1.5 eV, apart. RPBE has no dispersion term, so can put a state that dispersion binds, as it does a large adsorbed molecule, far too high. The methods' agreement is therefore also counted without it."], "members": [{"member": "Cl", "r²SCAN+rVV10": 0.14, "HSE06-D3(BJ)": 0.1, "rev-vdW-DF2": 0.15, "RPBE": 0.25}, {"member": "NMe₂", "note": "Its own record lists a doubt. ", "r²SCAN+rVV10": 0.57, "HSE06-D3(BJ)": 0.63, "rev-vdW-DF2": 0.46, "RPBE": 0.45}], "agreement": {"margin": 0.03, "all methods but RPBE": {"on_each_member's_sign": {"agree": 2, "disagree": 0}, "on_each_pair's_order": {"agree": 1, "disagree": 0}}, "all methods": {"on_each_member's_sign": {"agree": 2, "disagree": 0}, "on_each_pair's_order": {"agree": 1, "disagree": 0}}, "HSE06-D3(BJ) against r²SCAN+rVV10": {"on_each_member's_sign": {"agree": 2, "disagree": 0}, "on_each_pair's_order": {"agree": 1, "disagree": 0}, "mean_difference": 0.01, "mean_absolute_difference_as_percent_of_the_mean_size": 14.1, "mean_absolute_difference_in_changes_between_members_as_percent_of_their_mean_size": 23.3}, "rev-vdW-DF2 against r²SCAN+rVV10": {"on_each_member's_sign": {"agree": 2, "disagree": 0}, "on_each_pair's_order": {"agree": 1, "disagree": 0}, "mean_difference": -0.05, "mean_absolute_difference_as_percent_of_the_mean_size": 16.9, "mean_absolute_difference_in_changes_between_members_as_percent_of_their_mean_size": 27.9}, "RPBE against r²SCAN+rVV10": {"on_each_member's_sign": {"agree": 2, "disagree": 0}, "on_each_pair's_order": {"agree": 1, "disagree": 0}, "mean_difference": -0.005, "mean_absolute_difference_as_percent_of_the_mean_size": 32.4, "mean_absolute_difference_in_changes_between_members_as_percent_of_their_mean_size": 53.5}}}, {"quantity": "the largest rise on the whole way from the reactants to the products, any desorption included, in eV", "methods_and_checks": ["Plane-wave PAW DFT on slabs in VASP 6.6.1, with no zero-point terms. A learned potential proposed the structures, r²SCAN+rVV10 converged them, and any other method is a single point on those. This sort of step missed our check against measurements. Against 2 measured activation energies of water's and methanol's sticking on Si(001), with zero-point terms added, r²SCAN+rVV10 was off by 0.45 eV on average (123% of their mean size), and too low in each. On the same structures the error was 0.27 eV (74%) in HSE06-D3(BJ), 0.33 eV (92%) in rev-vdW-DF2, 0.15 eV (40%) in RPBE. An apparent activation energy of sticking is only a rough measure of the saddle's energy from the gas. No precursor was checked. These checks, and any counts of repeated searches, are from calculations in our DFT code, another code. On our DFT code's structures for 81 cases, VASP's barriers and energies differed from that code's by a mean 0.016 eV in r²SCAN+rVV10 (1.4% of their mean size), by 0.009 eV or less in HSE06-D3(BJ) and RPBE (under 1%), and by 0.031 eV in rev-vdW-DF2 (3%). In the 38 quickest of 64 cases that were repeated whole, r²SCAN+rVV10's values differed by a median 0.013 eV (1%). But three of those searches ended with another path or site, and had values up to fourfold, or 1.5 eV, apart. RPBE has no dispersion term, so can put a state that dispersion binds, as it does a large adsorbed molecule, far too high. The methods' agreement is therefore also counted without it."], "members": [{"member": "Cl", "r²SCAN+rVV10": 0.14, "HSE06-D3(BJ)": 0.1, "rev-vdW-DF2": 0.15, "RPBE": 0.39}, {"member": "NMe₂", "note": "Its own record lists a doubt. ", "r²SCAN+rVV10": 0.57, "HSE06-D3(BJ)": 0.63, "rev-vdW-DF2": 0.46, "RPBE": 0.45}], "agreement": {"margin": 0.03, "all methods but RPBE": {"on_each_member's_sign": {"agree": 2, "disagree": 0}, "on_each_pair's_order": {"agree": 1, "disagree": 0}}, "all methods": {"on_each_member's_sign": {"agree": 2, "disagree": 0}, "on_each_pair's_order": {"agree": 1, "disagree": 0}}, "HSE06-D3(BJ) against r²SCAN+rVV10": {"on_each_member's_sign": {"agree": 2, "disagree": 0}, "on_each_pair's_order": {"agree": 1, "disagree": 0}, "mean_difference": 0.01, "mean_absolute_difference_as_percent_of_the_mean_size": 14.1, "mean_absolute_difference_in_changes_between_members_as_percent_of_their_mean_size": 23.3}, "rev-vdW-DF2 against r²SCAN+rVV10": {"on_each_member's_sign": {"agree": 2, "disagree": 0}, "on_each_pair's_order": {"agree": 1, "disagree": 0}, "mean_difference": -0.05, "mean_absolute_difference_as_percent_of_the_mean_size": 16.9, "mean_absolute_difference_in_changes_between_members_as_percent_of_their_mean_size": 27.9}, "RPBE against r²SCAN+rVV10": {"on_each_member's_sign": {"agree": 2, "disagree": 0}, "on_each_pair's_order": {"agree": 1, "disagree": 0}, "mean_difference": 0.065, "mean_absolute_difference_as_percent_of_the_mean_size": 52.1, "mean_absolute_difference_in_changes_between_members_as_percent_of_their_mean_size": 86.0}}}, {"quantity": "the saddle's energy from the gas, in eV", "methods_and_checks": ["Plane-wave PAW DFT on slabs in VASP 6.6.1, with no zero-point terms. A learned potential proposed the structures, r²SCAN+rVV10 converged them, and any other method is a single point on those. This sort of step missed our check against measurements. Against 2 measured activation energies of water's and methanol's sticking on Si(001), with zero-point terms added, r²SCAN+rVV10 was off by 0.45 eV on average (123% of their mean size), and too low in each. On the same structures the error was 0.27 eV (74%) in HSE06-D3(BJ), 0.33 eV (92%) in rev-vdW-DF2, 0.15 eV (40%) in RPBE. An apparent activation energy of sticking is only a rough measure of the saddle's energy from the gas. No precursor was checked. These checks, and any counts of repeated searches, are from calculations in our DFT code, another code. On our DFT code's structures for 81 cases, VASP's barriers and energies differed from that code's by a mean 0.016 eV in r²SCAN+rVV10 (1.4% of their mean size), by 0.009 eV or less in HSE06-D3(BJ) and RPBE (under 1%), and by 0.031 eV in rev-vdW-DF2 (3%). In the 38 quickest of 64 cases that were repeated whole, r²SCAN+rVV10's values differed by a median 0.013 eV (1%). But three of those searches ended with another path or site, and had values up to fourfold, or 1.5 eV, apart. RPBE has no dispersion term, so can put a state that dispersion binds, as it does a large adsorbed molecule, far too high. The methods' agreement is therefore also counted without it."], "members": [{"member": "Cl", "r²SCAN+rVV10": -0.27, "HSE06-D3(BJ)": -0.44, "rev-vdW-DF2": -0.29, "RPBE": 0.39}, {"member": "NMe₂", "note": "Its own record lists a doubt. ", "r²SCAN+rVV10": -1.61, "HSE06-D3(BJ)": -1.7, "rev-vdW-DF2": -1.58, "RPBE": 0.45}], "agreement": {"margin": 0.03, "all methods but RPBE": {"on_each_member's_sign": {"agree": 2, "disagree": 0}, "on_each_pair's_order": {"agree": 1, "disagree": 0}}, "all methods": {"on_each_member's_sign": {"agree": 0, "disagree": 2}, "on_each_pair's_order": {"agree": 0, "disagree": 1}}, "HSE06-D3(BJ) against r²SCAN+rVV10": {"on_each_member's_sign": {"agree": 2, "disagree": 0}, "on_each_pair's_order": {"agree": 1, "disagree": 0}, "mean_difference": -0.13, "mean_absolute_difference_as_percent_of_the_mean_size": 13.8, "mean_absolute_difference_in_changes_between_members_as_percent_of_their_mean_size": 6.0}, "rev-vdW-DF2 against r²SCAN+rVV10": {"on_each_member's_sign": {"agree": 2, "disagree": 0}, "on_each_pair's_order": {"agree": 1, "disagree": 0}, "mean_difference": 0.005, "mean_absolute_difference_as_percent_of_the_mean_size": 2.7, "mean_absolute_difference_in_changes_between_members_as_percent_of_their_mean_size": 3.7}, "RPBE against r²SCAN+rVV10": {"on_each_member's_sign": {"agree": 0, "disagree": 2}, "on_each_pair's_order": {"agree": 0, "disagree": 1}, "mean_difference": 1.36, "mean_absolute_difference_as_percent_of_the_mean_size": 144.7, "mean_absolute_difference_in_changes_between_members_as_percent_of_their_mean_size": 104.5}}}, {"quantity": "the adsorption energy, in eV", "methods_and_checks": ["Plane-wave PAW DFT on slabs in VASP 6.6.1, with no zero-point terms. A learned potential proposed the structures, r²SCAN+rVV10 converged them, and any other method is a single point on those. This sort of step missed our check against measurements. Against 2 measured activation energies of water's and methanol's sticking on Si(001), with zero-point terms added, r²SCAN+rVV10 was off by 0.45 eV on average (123% of their mean size), and too low in each. On the same structures the error was 0.27 eV (74%) in HSE06-D3(BJ), 0.33 eV (92%) in rev-vdW-DF2, 0.15 eV (40%) in RPBE. An apparent activation energy of sticking is only a rough measure of the saddle's energy from the gas. No precursor was checked. These checks, and any counts of repeated searches, are from calculations in our DFT code, another code. On our DFT code's structures for 81 cases, VASP's barriers and energies differed from that code's by a mean 0.016 eV in r²SCAN+rVV10 (1.4% of their mean size), by 0.009 eV or less in HSE06-D3(BJ) and RPBE (under 1%), and by 0.031 eV in rev-vdW-DF2 (3%). In the 38 quickest of 64 cases that were repeated whole, r²SCAN+rVV10's values differed by a median 0.013 eV (1%). But three of those searches ended with another path or site, and had values up to fourfold, or 1.5 eV, apart. RPBE has no dispersion term, so can put a state that dispersion binds, as it does a large adsorbed molecule, far too high. The methods' agreement is therefore also counted without it."], "members": [{"member": "Cl", "r²SCAN+rVV10": -0.41, "HSE06-D3(BJ)": -0.54, "rev-vdW-DF2": -0.44, "RPBE": 0.14}, {"member": "NMe₂", "note": "Its own record lists a doubt. ", "r²SCAN+rVV10": -2.18, "HSE06-D3(BJ)": -2.32, "rev-vdW-DF2": -2.04, "RPBE": 0.0}], "agreement": {"margin": 0.03, "all methods but RPBE": {"on_each_member's_sign": {"agree": 2, "disagree": 0}, "on_each_pair's_order": {"agree": 1, "disagree": 0}}, "all methods": {"on_each_member's_sign": {"agree": 0, "disagree": 1, "too_close_to_tell": 1}, "on_each_pair's_order": {"agree": 1, "disagree": 0}}, "HSE06-D3(BJ) against r²SCAN+rVV10": {"on_each_member's_sign": {"agree": 2, "disagree": 0}, "on_each_pair's_order": {"agree": 1, "disagree": 0}, "mean_difference": -0.135, "mean_absolute_difference_as_percent_of_the_mean_size": 10.4, "mean_absolute_difference_in_changes_between_members_as_percent_of_their_mean_size": 0.6}, "rev-vdW-DF2 against r²SCAN+rVV10": {"on_each_member's_sign": {"agree": 2, "disagree": 0}, "on_each_pair's_order": {"agree": 1, "disagree": 0}, "mean_difference": 0.055, "mean_absolute_difference_as_percent_of_the_mean_size": 6.6, "mean_absolute_difference_in_changes_between_members_as_percent_of_their_mean_size": 9.6}, "RPBE against r²SCAN+rVV10": {"on_each_member's_sign": {"agree": 0, "disagree": 1, "too_close_to_tell": 1}, "on_each_pair's_order": {"agree": 1, "disagree": 0}, "mean_difference": 1.37, "mean_absolute_difference_as_percent_of_the_mean_size": 105.4, "mean_absolute_difference_in_changes_between_members_as_percent_of_their_mean_size": 92.1}}}, {"quantity": "the reaction energy, in eV", "methods_and_checks": ["Plane-wave PAW DFT on slabs in VASP 6.6.1, with no zero-point terms. A learned potential proposed the structures, r²SCAN+rVV10 converged them, and any other method is a single point on those. This sort of step missed our check against measurements. Against 2 measured activation energies of water's and methanol's sticking on Si(001), with zero-point terms added, r²SCAN+rVV10 was off by 0.45 eV on average (123% of their mean size), and too low in each. On the same structures the error was 0.27 eV (74%) in HSE06-D3(BJ), 0.33 eV (92%) in rev-vdW-DF2, 0.15 eV (40%) in RPBE. An apparent activation energy of sticking is only a rough measure of the saddle's energy from the gas. No precursor was checked. These checks, and any counts of repeated searches, are from calculations in our DFT code, another code. On our DFT code's structures for 81 cases, VASP's barriers and energies differed from that code's by a mean 0.016 eV in r²SCAN+rVV10 (1.4% of their mean size), by 0.009 eV or less in HSE06-D3(BJ) and RPBE (under 1%), and by 0.031 eV in rev-vdW-DF2 (3%). In the 38 quickest of 64 cases that were repeated whole, r²SCAN+rVV10's values differed by a median 0.013 eV (1%). But three of those searches ended with another path or site, and had values up to fourfold, or 1.5 eV, apart. RPBE has no dispersion term, so can put a state that dispersion binds, as it does a large adsorbed molecule, far too high. The methods' agreement is therefore also counted without it."], "members": [{"member": "Cl", "r²SCAN+rVV10": -2.48, "HSE06-D3(BJ)": -2.67, "rev-vdW-DF2": -2.35, "RPBE": -1.53}, {"member": "NMe₂", "note": "Its own record lists a doubt. ", "r²SCAN+rVV10": -3.18, "HSE06-D3(BJ)": -3.36, "rev-vdW-DF2": -3.0, "RPBE": -1.29}], "agreement": {"margin": 0.03, "all methods but RPBE": {"on_each_member's_sign": {"agree": 2, "disagree": 0}, "on_each_pair's_order": {"agree": 1, "disagree": 0}}, "all methods": {"on_each_member's_sign": {"agree": 2, "disagree": 0}, "on_each_pair's_order": {"agree": 0, "disagree": 1}}, "HSE06-D3(BJ) against r²SCAN+rVV10": {"on_each_member's_sign": {"agree": 2, "disagree": 0}, "on_each_pair's_order": {"agree": 1, "disagree": 0}, "mean_difference": -0.185, "mean_absolute_difference_as_percent_of_the_mean_size": 6.5, "mean_absolute_difference_in_changes_between_members_as_percent_of_their_mean_size": 1.4}, "rev-vdW-DF2 against r²SCAN+rVV10": {"on_each_member's_sign": {"agree": 2, "disagree": 0}, "on_each_pair's_order": {"agree": 1, "disagree": 0}, "mean_difference": 0.155, "mean_absolute_difference_as_percent_of_the_mean_size": 5.5, "mean_absolute_difference_in_changes_between_members_as_percent_of_their_mean_size": 7.1}, "RPBE against r²SCAN+rVV10": {"on_each_member's_sign": {"agree": 2, "disagree": 0}, "on_each_pair's_order": {"agree": 0, "disagree": 1}, "mean_difference": 1.42, "mean_absolute_difference_as_percent_of_the_mean_size": 50.2, "mean_absolute_difference_in_changes_between_members_as_percent_of_their_mean_size": 134.3}}}]}